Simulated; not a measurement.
{"formula": "Cs2HgSe2", "space_group": "Pbam", "property": "the gap in a hybrid whose share of exact exchange follows the crystal's screening", "method": {"name": "a dielectric-dependent hybrid, starting from the crystal as relaxed in r²SCAN+rVV10", "program": "dft", "run_in": "DD-r²SCANH with spin–orbit coupling", "in_general": "DD-r²SCANH is r²SCAN with a share 1/ε∞ of exact exchange at every range. Elements beyond Ni bring spin–orbit coupling, except beside some lanthanides. Zero-point motion, narrowing wide gaps by up to 1 eV, is omitted. Allowing for both, over 39 solids (Riemelmoser et al., 2026, Nat. Commun. 17, 8323) its mean error was 0.1 eV for gaps under 4.5 eV and 0.4 above. HSE06 rivals it only below 2 eV. The DFT code gives the permittivity and the levels, and our own scripts find the band edges among them.", "caveats": ["This hybrid has no fitted number, but its authors chose r²SCAN as its base by agreement with measured band gaps, and this crystal may have been among those compared."]}, "values": {"band_gap_by_DD-r²SCANH_in_eV": 3.67, "excess_of_the_least_direct_gap_over_the_band_gap_by_DD-r²SCANH_in_eV": 0.1, "electronic_permittivity_by_r²SCAN": 3.91}, "structure": {"cell": {"a": 8.221, "b": 10.265, "c": 4.734}, "sites": [["Cs", "4g", 0.1057, 0.3314, 0], ["Hg", "2b", 0, 0, 0.5], ["Se", "4h", 0.2282, 0.5933, 0.5]], "relaxed_in": "r²SCAN+rVV10", "starting_structure": "a measured one from the Crystallography Open Database"}, "notes_on_the_results": {"notes": ["The DFT code calculated the crystal as relaxed in r²SCAN+rVV10, with no atom moved, in the dielectric-dependent hybrid DD-r²SCANH, which here is r²SCAN with 25.6% exact exchange at every range.", "That share is the inverse of the electronic permittivity, which by perturbation theory in r²SCAN is 3.91, the mean of the principal values 3.35, 3.66 and 4.73.", "Band gap in DD-r²SCANH, with spin–orbit coupling: 3.67 eV, indirect, from a point near k = (0.5, 0, 0.04) to Γ. The least direct gap is 3.76 eV, at Γ. Without the coupling the band gap is 3.76 eV. The change that the coupling makes was found on a coarser k-mesh. Here k is in the reciprocal axes of the conventional cell."]}, "run_times": {"this_calculation": ["r²SCAN DFPT permittivity and Born charges with their ground state (10 atoms, 40 k-points, further k-points of its own for the field's response): 29 s on 16 vCPUs (Intel Xeon).", "r²SCAN-based global hybrid single point with band energies, 2 runs (10 atoms): 1.7 min (8 k-points, bands at 8 k-points) and 8.9 min (45 k-points, bands at 10 k-points) on 16 vCPUs (Intel Xeon).", "r²SCAN+SOC single point with band energies (10 atoms, 16 k-points, with a search for the band edges over many further k-points): 38 s on 16 vCPUs (Intel Xeon).", "r²SCAN-based global hybrid+SOC single point with band energies (10 atoms, 8 k-points, bands at 2 k-points): 16 min on 16 vCPUs (Intel Xeon).", "Together these used 7.4 vCPU-hours."]}}